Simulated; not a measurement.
{"formula": "Rb2LiSrCl5", "space_group": "Cmc2_1", "property": "spin–orbit splittings at the band edges", "method": {"name": "r²SCAN with spin–orbit coupling", "program": "dft", "known_error": "In our tests on 11 semiconductors with no atom heavier than tellurium, r²SCAN's split-off energies were typically 5% under the measured ones (in Carrier and Wei, arXiv:cond-mat/0403409), while its gaps are usually too narrow, and its spin splittings have had only one test against measurement (Sakano et al., arXiv:1205.3005)."}, "notes": ["The bands, and so the gap, were made self-consistent with spin–orbit coupling, with no atom moved.", "The remaining notes are on the crystal's structure and ground state.", "The gap of a halide in r²SCAN+rVV10 is typically 25 to 35% too narrow, by our tests."], "values": {"r²SCAN_gap_without_the_coupling_eV": 5.81, "r²SCAN_gap_with_the_coupling_eV": 5.78, "valence_top_at": "Γ", "conduction_bottom_at": "Γ", "valence_spin_splitting_meV": 0, "valence_spin_splitting_coefficient_α_eV_Å": 0.06, "conduction_spin_splitting_meV": 0, "conduction_spin_splitting_coefficient_α_eV_Å": "under 0.05"}, "structure": {"cell": {"a": 4.343, "b": 18.094, "c": 13.308}, "sites": [["Rb", "4a", 0, 0.1053, 0], ["Rb", "4a", 0, 0.1291, 0.3525], ["Li", "4a", 0, 0.4597, 0.2575], ["Sr", "4a", 0, 0.195, 0.6589], ["Cl", "4a", 0, 0.0359, 0.6788], ["Cl", "4a", 0, 0.2929, 0.0163], ["Cl", "4a", 0, 0.321, 0.3038], ["Cl", "4a", 0, 0.3502, 0.6747], ["Cl", "4a", 0, 0.4915, 0.9144]], "relaxed_in": "r²SCAN+rVV10", "starting_structure": "a calculated one from the Alexandria database"}, "ground_state": {"method": "r²SCAN+rVV10", "program": "dft", "energy_above_hull_meV_per_atom": 30, "magnetic_order": "none"}, "notes_on_the_results": {"notes": ["Without the coupling, neither edge is a threefold level that lies clear of the other bands, so no split-off energy is given.", "Spins at the valence edge: the band's two branches lie within 1 meV of each other. Near Γ they part by 2αk, with a linear coefficient α of 0.06 eV Å along [1 0 0] and next to nothing across it. The spins keep mostly to one axis, along [0 1 0]. Their component along it makes up 96% of their squared length, with each direction of k weighted by its splitting squared. Rashba's pattern makes up 30% of the spins' squared length, with the same weights.", "Spins at the conduction edge: the band's two branches lie within 1 meV of each other. Near Γ they have no splitting that is linear in k, or one with a coefficient under 0.05 eV Å."]}, "run_times": {"this_property": ["r²SCAN single point, 2 runs (18 atoms): 21 s (20 k-points) and 51 s (80 k-points) on 4 vCPUs (Intel Xeon).", "r²SCAN single point with band energies (18 atoms, 20 k-points, bands at 48 k-points): 29 s on 16 vCPUs (Intel Xeon).", "r²SCAN single point with band energies (18 atoms, 20 k-points, bands at 4 k-points): 26 s on 4 vCPUs (Intel Xeon).", "r²SCAN+SOC single point with band energies (18 atoms, 20 k-points, with a search for the band edges over many further k-points): 4.5 min on 16 vCPUs (Intel Xeon).", "Together these used 86 vCPU-minutes."]}}